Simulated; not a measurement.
{"material": "amorphous Zn₇₈Ga₂₂ oxide", "nominal_atomic_percent": {"Ga": 10.43, "O": 52.61, "Zn": 36.97}, "how_its_cells_were_made": "The learned potential PET-MAD-S 1.6 cooled 6 melts of about 97 atoms (starting temperature 2800 to 3400 K) at 62 to 200 K/ps, with its pressure corrected to DFT's, to 45% of their starting temperature, and then to 300 K in a few ps. VASP, in r²SCAN+rVV10 without spin, then relaxed each glass's atoms and volume at 0 K. Springs kept the hot anions from pairing. So fast a quench leaves more disorder than a real glass has, and the composition may really crystallise or unmix.", "cell": "Number 3 of 6. One cell's values scatter about the glass's.", "atoms_in_the_cell": {"Ga": 10, "O": 51, "Zn": 36}, "structure": {"method": "A learned potential's quench, last relaxed in r²SCAN+rVV10 by our DFT code.", "cubic_cell_side_angstrom": 10.691, "positions_angstrom": {"Ga": [[9.6, 5.83, 6.9], [9.14, 2.27, 3.76], [7.93, 0.74, 8.14], [8.91, 6.99, 9.72], [2.37, 3.28, 8.42], [4.81, 8.55, 3.22], [0.51, 7.38, 4.68], [0.73, 1.87, 1.49], [3.7, 7.5, 5.65], [5.95, 9.42, 6.24]], "O": [[7.5, 3.47, 0.05], [6.09, 5.26, 8.4], [9.75, 8.34, 0.03], [3.48, 5.72, 6.36], [4.15, 3.22, 7.97], [6.15, 4.25, 5.38], [10.68, 1.37, 3.19], [2.66, 1.65, 1.96], [1.63, 0.33, 5.83], [1.86, 3.48, 4.29], [4.2, 7.08, 9.38], [9.72, 1.09, 8.25], [8.36, 5.74, 5.48], [9.84, 5.67, 10.68], [2.71, 8.3, 7.1], [4.48, 9.28, 4.9], [5.1, 6.88, 4.09], [9.08, 7.25, 7.91], [1.14, 3.84, 1.24], [7.0, 2.27, 7.58], [8.14, 6.84, 2.42], [5.55, 7.64, 6.76], [7.48, 10.0, 7.14], [10.45, 8.68, 5.74], [9.22, 3.81, 2.74], [2.2, 5.05, 9.09], [9.58, 2.78, 5.47], [8.52, 10.17, 1.91], [0.93, 10.65, 0.83], [2.36, 7.39, 4.33], [9.01, 4.3, 7.79], [3.94, 9.99, 10.25], [3.47, 8.83, 1.99], [5.08, 3.46, 2.95], [1.33, 9.9, 8.79], [2.0, 2.11, 9.76], [9.92, 2.06, 0.39], [7.4, 0.15, 9.85], [6.13, 1.35, 1.18], [4.34, 4.22, 0.47], [1.76, 7.3, 0.51], [7.22, 7.67, 10.05], [6.12, 9.27, 2.26], [4.71, 10.56, 7.24], [1.27, 3.18, 6.98], [0.18, 8.5, 2.97], [0.05, 6.07, 3.34], [0.53, 6.05, 6.14], [4.39, 1.75, 5.12], [7.52, 1.47, 3.98], [7.32, 8.65, 4.99]], "Zn": [[2.89, 10.6, 1.14], [10.14, 2.75, 7.43], [5.86, 3.29, 1.12], [2.68, 6.63, 8.07], [6.01, 2.5, 4.44], [6.85, 0.31, 2.65], [0.71, 4.35, 3.04], [6.75, 6.78, 5.42], [9.29, 3.97, 0.73], [6.04, 7.26, 8.62], [1.13, 5.47, 10.66], [1.01, 9.52, 6.89], [8.75, 8.76, 6.45], [10.39, 10.23, 2.45], [0.94, 1.97, 5.24], [4.52, 5.13, 9.58], [3.31, 9.74, 8.39], [4.99, 4.64, 6.89], [0.46, 0.87, 9.56], [7.81, 8.56, 3.1], [1.9, 7.76, 2.45], [7.35, 3.88, 8.88], [0.84, 8.89, 10.36], [5.58, 0.1, 10.54], [2.91, 3.07, 0.54], [5.09, 1.77, 7.16], [8.07, 1.53, 0.41], [3.43, 0.12, 5.54], [9.93, 7.2, 1.72], [1.88, 4.71, 5.81], [5.17, 5.11, 3.7], [3.4, 2.52, 3.56], [3.67, 8.02, 0.2], [7.98, 9.24, 0.26], [8.81, 5.51, 3.6], [7.9, 3.72, 6.13]]}}, "density": {"method": "The volume that VASP's r²SCAN+rVV10 gave after the learned potential's quench.", "known_error": "It was 4% from the measured density (root mean square) in 45 oxide glasses and dense films.", "g_per_cm3": 5.25}, "thermal_conductivity": {"method": "Calculated by the harmonic theory of Allen and Feldman, in r²SCAN+rVV10 without spin, by our plane-wave PAW DFT code. That relaxed the cell's atoms again at its volume, to 0.003 eV/Å, and found its force constants by perturbation theory, at 500 eV and Γ. They were interpolated to 4×4×4 wavevectors, with the long-ranged forces of the Born charges. A mode's diffusivity sums its couplings to the others by the heat flux, and we gave that sum's delta function a Gaussian's standard deviation of 0.95 meV, which is four spacings of the lower half of the modes. The modes have Bose–Einstein statistics, and the structure is frozen at every temperature. Anharmonicity, the long free paths of sound waves, any electrons' heat and a film's interfaces are left out.", "known_error": "It usually reads low, and it failed its check on films. For about 55 bulk oxide glasses at room temperature, it gave a median 0.8 of the measured value, and 0.65 to 1.1 for eight in ten. About a quarter of those were measured as diffusivities, which we multiplied by our own heat capacities. For 19 oxide and nitride films the median was 0.8 too, but that range was 0.5 to 1.6, and it predicted the changes between one laboratory's films no better than assuming none. In–Zn and In–Ga–Zn oxides read 0.45 to 0.75, and no oxide of Hf or Zr could be checked. Other temperatures are nearly unchecked, and the cold values can be much lower still, as Si₃N₄'s was at 100 K.", "at_300_k_w_per_m_k": 0.72, "along_x_y_and_z_at_300_k_w_per_m_k": [0.721, 0.729, 0.71], "by_temperature_w_per_m_k": {"100 K": 0.439, "150 K": 0.558, "200 K": 0.635, "250 K": 0.685, "300 K": 0.72, "400 K": 0.761, "500 K": 0.783, "600 K": 0.796}}, "dielectric_response": {"method": "Perturbation theory in r²SCAN+rVV10 by our DFT code, on a shifted 2×2×2 mesh, with the ions' part from the harmonic modes at Γ. One soft mode can dominate that part in a cell.", "known_error": "These weren't themselves checked against measurements. In 356 oxide cells both constants were a median 2% above those of a method in VASP, whose static constant erred by about 25% against measured oxides. That one was 1.6 to 1.8 times too high for five of nine films with much La or Zr, and only 0.4 to 0.6 of the four highest measured constants, those of Nb₂O₅, SrTa₂O₆, LaLuO₃ and a bismuth borate.", "electronic_dielectric_constant": 3.94, "static_dielectric_constant": 11.2, "mean_born_charges_e": {"Ga": 2.87, "O": -2.01, "Zn": 2.05}}, "notes_on_the_results": {"remarks": ["2 of the 6 melts showed Bragg peaks at first, and ended amorphous only when cooled again, faster."]}, "run_times": ["r²SCAN+rVV10 relaxation, perturbation theory with a field and Allen–Feldman sums in our DFT code (97 atoms): 659 s on 16 vCPUs (AMD EPYC)."]}